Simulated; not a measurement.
{"formula": "K2ThSnTe4", "space_group": "P2/m", "property": "refractive index and optical absorption", "method": {"name": "r²SCAN+rVV10 by independent particles, moved to HSE06's gap, without excitons, local fields, phonons or spin–orbit coupling", "program": "dft", "known_error": "In our tests on 54 crystals with direct gaps over 1.2 eV, it missed the refractive index measured below the gap by 3% on average, while Abbe numbers were about a quarter too high, and absorption near the edge was often only half the measured."}, "notes": ["If p, d or f levels of Te form a band edge, spin–orbit coupling mixes them, which can brighten a weak or forbidden transition, though not one that parity forbids, and can shrink the spread between polarisations.", "The onsets share the error of HSE06's gap. In our tests on 150 semiconductors to which it gave 1 to 4 eV, HSE06 missed the measured gap by 0.3 eV on average, and was up to about 1 eV too narrow in ionic ones.", "Coordinates of k are in the reciprocal axes of the conventional cell.", "The remaining notes are on the crystal's structure and ground state.", "Without spin–orbit coupling, a narrow gap in r²SCAN+rVV10 of a compound of Sb, Te, Hg or Tl can be too wide as well as too narrow."], "caution": "Some of these results are doubtful; see the notes after them.", "structure": {"cell": {"a": 8.037, "b": 4.601, "c": 8.405, "beta": 107.85}, "sites": [["K", "1a", 0, 0, 0], ["K", "1e", 0.5, 0.5, 0], ["Th", "1f", 0, 0.5, 0.5], ["Sn", "1g", 0.5, 0, 0.5], ["Te", "2m", 0.2347, 0, 0.7147], ["Te", "2n", 0.2542, 0.5, 0.2864]], "relaxed_in": "r²SCAN+rVV10", "starting_structure": "a calculated one from the Alexandria database"}, "values": {"refractive_index_at_long_wavelengths": 2.83, "electronic_permittivity": 7.98, "refractive_index_at_589_nm": 3.51, "refractive_index_at_589_nm_by_polarisation": {"nearly perpendicular to the ab plane": 2.84, "along b": 3.66, "at 3° from a": 3.94}, "birefringence_at_long_wavelengths": 0.438, "birefringence_at_589_nm": 1.096, "abbe_number": null, "onset_of_direct_absorption_at_1_per_μm_eV": 2.15, "onset_above_band_gap_eV": 0.82, "onset_of_direct_absorption_at_10_per_μm_eV": 2.36, "direct_absorption_at_589_nm_per_μm": 0.69, "efficiency_of_an_ideal_solar_cell_0.5_μm_thick_by_direct_absorption_percent": 13.4}, "ground_state": {"method": "r²SCAN+rVV10", "program": "dft", "energy_above_hull_meV_per_atom": 12, "magnetic_order": "none"}, "notes_on_the_results": {"notes": ["Every transition is moved up by 0.22 eV, which makes the least direct gap 1.50 eV, as in HSE06. The band gap in HSE06 is 1.33 eV, and without phonons nothing is absorbed between the two.", "The transition across r²SCAN+rVV10's least direct gap, at the zone-boundary point k = (0.5, 0, −0.5), is weak: its Kane energy 2|p|²/m is 0.01 eV, as a mean over polarisations. The first transition at that point whose mean Kane energy is 1 eV or more lies 1.12 eV higher.", "Direct absorption that is under 1 per μm, but can still matter in a thick piece, begins at the least direct gap of 1.50 eV.", "Some polarisation reaches 1 per μm at 1.99 eV, and at 2.45 eV all of them do, a spread of 0.46 eV. The first polarisation lies along b and the last perpendicular to the ab plane, 90° apart. In between, the strongest absorption falls back to 1.4 per μm, at 2.10 eV.", "Up to 8 eV, the mean ε₂, smoothed by 0.1 eV, has a peak of 11 at 3.4 eV.", "Light of 589 nm lies above the direct gap, so the index there is the real part of a complex one, which we haven't tested and which can change fast with the wavelength. The mean index rises by 0.5941 from 656 to 486 nm, for an Abbe number of 4.2, which doesn't count, since the crystal absorbs at or near those wavelengths.", "Sunlight (AM1.5G) offers 35.3 mA/cm² above the band gap of 1.33 eV, of which a film 500 nm thick on a mirror, with no reflection at its front, absorbs 14.4 by direct transitions. With only the radiative loss of a perfect absorber with that gap, a film's efficiency would be 13.4%.", "Spin–orbit coupling, which is left out, narrows the least direct gap by 0.06 eV, and may move the onsets by as much."]}, "run_times": {"this_property": ["HSE06 single point with band energies (8 atoms, 54 k-points, bands at 8 k-points): 27 s on 16 vCPUs (Intel Xeon).", "r²SCAN+rVV10 single point with independent-particle optics (8 atoms, 54 k-points, 117 bands, k·p interpolation between the k-points): 35 s on 4 vCPUs (AMD EPYC).", "r²SCAN+rVV10 single point with independent-particle optics (8 atoms, 54 k-points, 1 k-point for the optics, 27 empty bands): 60 s on 4 vCPUs (Intel Xeon).", "Together these used 14 vCPU-minutes."]}}